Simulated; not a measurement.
{"step": "Ni(CO)4* → Ni(CO)3* + CO*", "face": "NiSi(111)", "about": "Part of a network of reactions for the thermal atomic layer deposition of NiSi on itself. The slab was cut from the crystal at rev-vdW-DF2's lattice (a = 5.156, b = 3.364, c = 5.600 Å), and is 8.2 Å thick, with its lowest 57% of atoms held and Ni and Si outermost. In rev-vdW-DF2 it had the lowest surface energy, by only 1 to 3%, of 39 endings of 9 low-index faces that aren't polar, each in its smallest cell, at chemical potentials midway between those of the film's equilibria with its two neighbouring solids. In rev-vdW-DF2's tests of this slab with Cl, CO and an adatom, a finer k-mesh than the energies' moved an energy of adsorption by up to 0.01 eV (0.8%), a wider cell (where the site was the same) by 0.009 eV (0.7%), and more held layers by 0.03 eV (2.3%), where the percentages are of those energies' mean size.", "method": "Plane-wave PAW DFT in our DFT code. rev-vdW-DF2 made the structures and vibrations, from starts that learned potentials proposed, and r²SCAN+rVV10, optB88-vdW and RPBE are single points on those structures. optB88-vdW is close kin to rev-vdW-DF2, so their agreement shows little, and RPBE has no dispersion, so it binds large fragments too weakly. A star marks what is adsorbed. Each fragment is alone in its cell on a clean face, where a film that grows is crowded and rough. Energies are electronic, with no zero-point energy unless they say so. The slab is Ni42Si48, with its lowest 51 atoms held, in a cell of 1.16 nm² by 27.5 Å, with a dipole correction. Its k-mesh is 2×2 shifted for structures and 3×3 shifted for energies, which are extrapolated from a Gaussian smearing of 0.2 eV. Each energy had a search for lower electronic states. rev-vdW-DF2's also tested for a magnet, and the other methods have spin only where it found one. Wavenumbers are with the slab held still, so by the reduced mass the stretch of a bond to one of its atoms is too low, by up to about half where that atom is much the lighter. Reactants and products are each at their lowest found, and apart, from runs that aren't among those timed here. For a metal complex that any cycle doses, a whole silane, H2, O2, O3 and N2O, that is only among the forms in which it lands from the gas. Free molecules and solids were relaxed in rev-vdW-DF2 too, in cells and meshes of their own, and each method has one cutoff for them and the slab. Atoms count as bonded within 1.22 times the sum of their covalent radii plus 0.1 Å, and hollows of different stacking aren't told apart.", "search": "The learned potential PET-MAD began 18 scans and 40 guesses with the bonds half made, and refined the lowest, which it also tried at 24 other places. Another learned potential climbed from 32 copies of the lowest tops. DFT tried 4 of the lowest paths, and a lower one may exist. Moves between sites and conformers are taken to be faster than the step. One calculator jumped between all these structures, which is the likely cause of any warning on its trajectory's energy.", "known_errors": ["Against 15 barriers of small molecules on Ru, Rh, Ir and NiAl, derived from measurements (three are those of functionals that match molecular beams, one of them RPBE), the mean absolute error was 0.41 eV (46% of the mean size) in rev-vdW-DF2, 0.50 (55%) in r²SCAN+rVV10, 0.35 (39%) in optB88-vdW and 0.16 (18%) in RPBE. On average rev-vdW-DF2 put the 7 from the gas 0.56 eV (77%) too low, the 5 splittings on the surface 0.29 eV (31%) too low and the 3 recombinations 0.28 eV (22%) too high. In rev-vdW-DF2, 29 differences between them of over 0.2 eV (0.87 on average) were 58% off, and 86% had the right sign. So rev-vdW-DF2 missed our pass mark (0.2 eV and 25%, with differences under 50% off and 85% right in sign). RPBE met it. Trends between faces are barely tested. No measured case had a halogen, a precursor or a large ligand, or was on Mo or a silicide.", "In all 26 whole reactions that were checked against tabulated enthalpies (of metal halides, carbonyls and RuO₄), all four methods put the way from the gaseous precursor to the film too far uphill, by a mean 1.6 to 1.9 eV a molecule (47% to 57% of the mean size). Their spread doesn't show this error, and how it's shared among the steps is unknown.", "A random 162 steps were searched again on PET-MAD alone, about three times as hard and from another seed. In rev-vdW-DF2 its top was over 0.1 eV lower (about 14% of a typical barrier) in 24, and that much higher in 11. Only 10 of the lower ones were converged saddles that lead to the products, and those were at most 0.5 eV lower.", "As a test of the program alone, VASP made r²SCAN+rVV10 single points on the same structures for 1099 steps of smaller fragments without spin. Its barriers differed from our DFT code's by a mean 0.004 eV (0.6% of their mean size), and by at most 0.03."], "outcome": "The top is a saddle that was converged on DFT's forces, with a negative curvature along its mode. DFT relaxations from its two sides gave the structures before and after it. Those could stop at 0.05 eV/Å, so either may be a shelf and no true minimum. The Ni–C distance is already 2.46 Å in the minimum before this saddle, which is past what counts as a bond. DFT also followed that first stretch, and its top lies 0.17 eV lower in rev-vdW-DF2, though that is no converged saddle.", "top_above_the_reactants_eV": {"rev-vdW-DF2": 0.22, "r²SCAN+rVV10": 0.21, "optB88-vdW": 0.26, "RPBE": 0.2, "range": "0.06 eV, 27% of their mean size (0.05 eV without RPBE)"}, "top_above_the_free_molecule_eV": {"rev-vdW-DF2": -0.93, "r²SCAN+rVV10": -1.26, "optB88-vdW": -0.82, "RPBE": 0.71, "range": "1.97 eV, 212% of their mean size (0.44 eV without RPBE)", "signs": "differ, but only by RPBE's"}, "reaction_energy_eV": {"rev-vdW-DF2": -0.69, "r²SCAN+rVV10": -0.64, "optB88-vdW": -0.66, "RPBE": -1.04, "range": "0.40 eV, 53% of their mean size (0.05 eV without RPBE)", "signs": "agree"}, "rates": {"about": "By transition-state theory, at kT/h over the highest in free energy of the top and the two sides, with no tunnelling, diffusion or count of equivalent paths. Where two fragments meet, a constant is per site, and is to be multiplied by both coverages. The adsorbate's atoms vibrate harmonically on a rigid slab, with imaginary modes and those under 50 cm⁻¹ raised to that, which understates the entropy of what is loosely bound.", "°C": [200, 300, 400], "forward": {"rev-vdW-DF2_zero_point_change_to_the_top_eV": -0.03, "rev-vdW-DF2_prefactor_over_the_top_at_300_°C_per_s": "6.8e+12", "log10_rate_constant_per_s": {"rev-vdW-DF2": [10.7, 11.1, 11.4], "r²SCAN+rVV10": [10.8, 11.2, 11.5], "optB88-vdW": [10.3, 10.8, 11.1], "RPBE": [10.9, 11.3, 11.5], "range": [0.6, 0.5, 0.4], "range_without_RPBE": [0.5, 0.4, 0.4]}}, "backward": {"rev-vdW-DF2_zero_point_change_to_the_top_eV": -0.01, "rev-vdW-DF2_prefactor_over_the_top_at_300_°C_per_s": "1.6e+12", "log10_rate_constant_per_s": {"rev-vdW-DF2": [2.7, 4.3, 5.5], "r²SCAN+rVV10": [3.3, 4.8, 5.9], "optB88-vdW": [2.5, 4.2, 5.4], "RPBE": [-0.9, 1.4, 3.0], "range": [4.2, 3.4, 2.9], "range_without_RPBE": [0.8, 0.6, 0.5]}}, "from_the_gas": {"about": "Of an ideal gas that is trapped at every collision, and then either leaves or takes this step, on 15 sites a nm².", "collisions_per_site_and_s_at_10_Pa": [6200.0, 5600.0, 5200.0], "log10_chance_per_collision": {"rev-vdW-DF2": [0.0, 0.0, 0.0], "r²SCAN+rVV10": [0.0, 0.0, 0.0], "optB88-vdW": [0.0, 0.0, -0.1], "RPBE": [-13.3, -11.9, -10.9], "range": [13.3, 11.9, 10.9], "range_without_RPBE": [0.0, 0.0, 0.1]}}}, "in_rev-vdW-DF2": {"apart": {"Ni(CO)4*": "Ni to 1 Ni and 2 Si; C to 1 Ni; C to 1 Ni and 2 Si; O to 1 Si", "Ni(CO)3*": "Ni to 1 Ni and 3 Si; C to 1 Si; C to 1 Ni", "CO*": "C to 2 Si"}, "along_the_path": {"before": {"eV_against_the_top_on_the_structures_mesh": -0.17, "parting_Ni1–C4_Å": 2.46, "bonded": "Ni to 1 Ni and 2 Si; C to 1 Ni; C to 1 Ni and 2 Si; O to 1 Si"}, "top": {"eV_against_the_top_on_the_structures_mesh": 0.0, "parting_Ni1–C4_Å": 2.79, "bonded": "Ni to 1 Ni and 3 Si; C to 2 Ni; C to 1 Ni and 2 Si; O to 1 Si"}, "after": {"eV_against_the_top_on_the_structures_mesh": -1.04, "parting_Ni1–C4_Å": 3.69, "bonded": "Ni to 1 Ni and 3 Si; C to 1 Ni; C to 1 Ni and 3 Si; O to 1 Si"}}, "at_the_top": {"bonds_to_the_slab_Å": {"Ni1–Si(s)": [2.44, 2.5, 2.82], "Ni1–Ni(s)": [2.77], "C4–Ni(s)": [1.83, 2.32], "C6–Si(s)": [1.89, 1.98], "C6–Ni(s)": [2.07], "O7–Si(s)": [1.74]}, "own_bonds_Å": {"Ni1–C2": 1.83, "C2–O3": 1.14, "C4–O5": 1.17, "Ni1–C6": 2.08, "C6–O7": 1.42, "Ni1–C8": 1.78, "C8–O9": 1.15}, "bader_charge_e": -2.44, "bader_charges_e": {"Ni1": 0.33, "C2": 1.01, "O3": -1.09, "C4": 0.75, "O5": -1.09, "C6": -0.92, "O7": -1.26, "C8": 0.92, "O9": -1.1}, "work_function_eV": {"clean": 4.92, "with_it": 5.07}, "d_band_centre_of_the_bonded_atoms_when_clean_eV": -2.04, "largest_move_of_a_slab_atom_Å": 0.4, "wavenumbers_cm-1": "86i 44 56 60 78 87 97 112 134 227 254 283 317 323 363 368 383 407 452 477 493 586 625 912 1855 1999 2062", "structure_Å": "Ni1 0.00 0.00 1.35; C2 -0.86 -0.84 2.73; O3 -1.35 -1.37 3.61; C4 -2.28 1.62 1.31; O5 -2.46 1.86 2.44; C6 0.21 -1.83 0.38; O7 0.55 -2.94 1.18; C8 0.81 1.34 2.19; O9 1.29 2.13 2.88; Si(s) -1.44 -1.56 -0.50; Ni(s) -2.10 0.76 -0.30; Si(s) 0.04 1.77 -0.41; Si(s) 1.74 -0.72 -0.20; Ni(s) -1.66 3.32 -0.15; Ni(s) 0.73 -2.35 -1.55; Si(s) 1.47 -3.89 0.05"}}, "notes": ["In RPBE the reactant lies above the free molecule at this structure, so that method's rates here mean little."], "run_times": ["a search for a fragment's poses with the learned potential PET-MAD (99 atoms): 2,211 s on 16 vCPUs (Intel Xeon).", "a search for a step's saddles with the learned potential PET-MAD (99 atoms): 1,920 s on 16 vCPUs (AMD EPYC).", "rev-vdW-DF2 search for a saddle and its ends in our DFT code, with the learned potential PET-MAD choosing the steps, 3 runs (99 atoms): 643 to 4,139 s each on 16 vCPUs (AMD EPYC).", "rev-vdW-DF2 relaxation of a slab in our DFT code (90 atoms): 40 s on 16 vCPUs (AMD EPYC).", "rev-vdW-DF2 single point on a slab in our DFT code, with a search for lower electronic states, 3 runs (90 to 99 atoms): 25 to 383 s each on 16 vCPUs (AMD EPYC).", "r²SCAN+rVV10 single point on a slab in our DFT code, with a search for lower electronic states, 2 runs (90 to 99 atoms): 171 to 289 s each on 16 vCPUs (AMD EPYC).", "optB88-vdW single point on a slab in our DFT code, with a search for lower electronic states, 2 runs (90 to 99 atoms): 38 to 76 s each on 16 vCPUs (AMD EPYC).", "RPBE single point on a slab in our DFT code, with a search for lower electronic states, 2 runs (90 to 99 atoms): 40 to 74 s each on 16 vCPUs (AMD EPYC).", "searches for saddles and their ends with a learned potential, and not DFT (99 atoms): 25 s on one shared H100.", "rev-vdW-DF2 force constants of an adsorbate by finite differences in our DFT code, 2 runs (99 atoms): 636 to 908 s each on 16 vCPUs (AMD EPYC)."]}